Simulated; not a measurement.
{"formula": "Y2Ni4IrGa3", "space_group": "P-4m2", "property": "orbital make-up of the electronic states", "method": {"name": "r²SCAN, with Löwdin's projections of the states", "program": "our DFT code", "known_error": "In our tests on 61 crystals, our DFT code and VASP agreed within 0.05 eV on a centre and 1 point on a share nine times in ten, but another choice of orbitals often changes a share by 10 to 60% of itself, and typically moves a centre by 0.1 eV, or by 0.3 for an early metal's d and 0.7 for a metal's p."}, "notes": ["Our DFT code projects the states on free atoms' orbitals, made orthogonal by Löwdin's method, and our own script averages over energy, so counts and shares are approximate.", "A shell's centre is the mean energy of the middle 80% of its filled states, over all its element's atoms, and its marks are the means around their 10% and 90% points. Its count includes its share of the bonds, so a formally empty shell has one too.", "Energies are from the Fermi level, and states are counted down to −12 eV, or −17 for Y 4d, Ga 4s and Ga 4p. A shell may have gaps between its marks, so its centre is a mean and needn't be a level. Weight in a distant band can pull a mark far out, and the centre too.", "Densities of states are of both spins, and are converged to about 5%, except beside narrow peaks and in dips. Those at the Fermi level are averaged over about 0.1 eV, so beside a steep edge they take in its tail.", "The rest of the states lies in shells that aren't named, such as most elements' outer s, or in no orbital, as between the atoms. Most metals' empty p shells aren't projected on, so their neighbours' counts and shares take in part of that weight.", "The d shell of Y is wide enough to take in part of the neighbours' states, so its weight in the filled states and at the Fermi level can be too high.", "These states are calculated without spin–orbit coupling, which would split Ir 5d."], "caution": "The crystal's structure or ground state is in some doubt; see the notes after the results.", "values": {"filled_shells": {"Y 4d": {"electrons_per_atom": 2.1, "centre_eV": -2.72, "lower_mark_eV": -6.7, "upper_mark_eV": -0.4}, "Ni 3d": {"electrons_per_atom": 8.8, "centre_eV": -2.07, "lower_mark_eV": -3.5, "upper_mark_eV": -1.0}, "Ir 5d": {"electrons_per_atom": 8.1, "centre_eV": -3.11, "lower_mark_eV": -4.7, "upper_mark_eV": -0.7}, "Ga 4s": {"electrons_per_atom": 1.2, "centre_eV": -7.2, "lower_mark_eV": -8.9, "upper_mark_eV": -3.1}, "Ga 4p": {"electrons_per_atom": 2.5, "centre_eV": -3.14, "lower_mark_eV": -5.8, "upper_mark_eV": -0.8}}, "states_at_the_fermi_level_per_eV_per_atom": 0.77, "mean_states_per_eV_per_atom_in_ranges_from_the_fermi_level": {"−1.5 to 0 eV": 0.94, "−0.3 to 0 eV": 0.65, "0 to 0.3 eV": 0.74, "0 to 1.5 eV": 0.61}, "shares_at_the_fermi_level_percent": {"Ni 3d": 39, "Y 4d": 18, "Ir 5d": 17, "Ga 4p": 16, "Ga 4s": 3, "the rest": 7}, "states_at_the_fermi_level_per_eV_per_atom_of_its_element": {"Y 4d": 0.71, "Ni 3d": 0.76, "Ir 5d": 1.28, "Ga 4s": 0.078, "Ga 4p": 0.41}}, "structure": {"cell": {"a": 3.912, "c": 10.349}, "sites": [["Y", "2g", 0, 0.5, 0.2535], ["Ni", "1a", 0, 0, 0], ["Ni", "1b", 0.5, 0.5, 0], ["Ni", "2g", 0, 0.5, 0.6425], ["Ir", "1c", 0.5, 0.5, 0.5], ["Ga", "1d", 0, 0, 0.5], ["Ga", "2g", 0, 0.5, 0.8711]], "relaxed_in": "r²SCAN", "starting_structure": "a calculated one from the Alexandria database"}, "ground_state": {"method": "r²SCAN", "program": "our DFT code", "energy_above_hull_meV_per_atom": 92, "magnetic_order": "ferromagnetic", "kind_of_order_is_decided_in_this_method": false}, "notes_on_the_results": {"notes": ["Within 1.5 eV of the Fermi level the density of states, per eV and atom and averaged over about 0.1 eV, is highest (1.99) at the lower end of that range. Within 1.5 eV of the Fermi level it is lowest (0.45) at the upper end of that range.", "The remaining notes are on the crystal's structure and ground state.", "The magnetic order is undecided, since the lowest states are too close to rank with confidence. DFT often gives a metal weak moments that the real one lacks, so this one's may not be real."]}, "run_times": {"this_property": ["Our DFT code, r²SCAN single point with density of states (10 atoms, 324 k-points, 2,023-point k-mesh for the density of states, spin-polarised): 95 s on 16 vCPUs (Intel Xeon)."]}}